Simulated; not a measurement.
{"title": "On bare α-Al₂O₃(0001), one Al atom takes 2 OiPr", "sort": "removal by an acid", "process": "A model of a step in thermal atomic layer etching. Materials and reagents are varied systematically, so this pair needn't be a known or workable etch.", "surface": "bare α-Al₂O₃(0001). The reacting atom is one of the top Al atoms, chosen for its low coordination. It starts with 3 O as neighbours.", "notation": "Each energy is that of its equation's right side less the left, so it's negative where energy is released. What isn't in square brackets is a gas. OiPr is isopropoxide.", "series": [{"series": "On oxides, a metal atom takes 2 OiPr", "what_changes": "the surface", "here": "bare α-Al₂O₃(0001)"}, {"series": "On bare α-Al₂O₃(0001), one Al atom takes 2 of an anionic ligand", "what_changes": "the ligand", "here": "OiPr"}, {"series": "On bare α-Al₂O₃(0001), one Al atom takes one OiPr after another", "what_changes": "their number", "here": 2}], "method": {"slab": "The slab was cut from the bulk crystal, with 4 Al–O₃–Al layers, of which the lowest is held. Its back is bare and relaxed. For this record DFT relaxed all but the 35 held atoms of the slab's 140 (Al₅₆O₈₄), in a periodic cell of 12.58 by 12.58 Å at 120° (1.37 nm²) that is 27.5 Å high.", "dft": "Plane-wave PAW DFT in our DFT code, with a cutoff of 570 eV (around which the plane waves fade out), the Γ point alone, Gaussian smearing of 0.02 eV and a dipole correction. Each gas is one molecule in a box, at the same cutoff. Structures were converged on r²SCAN+rVV10's own forces, to 0.03 eV/Å unless a doubt says otherwise, by our optimiser, in which a learned potential only chooses the next point. Each energy is then a single point with a search for lower electronic states, magnetic ones included. The values in HSE06-D3(BJ), rev-vdW-DF2, RPBE and ωB97M-V are such single points on r²SCAN+rVV10's structures, and not those methods' own minima or saddles. RPBE has no dispersion term, so can put a state that dispersion binds, as it does a large adsorbed molecule, far too high.", "search": "Each changed surface was searched with the potential PET-MAD-S 1.6, learned from r²SCAN without spin, with D3(BJ) added, in 432 to 768 relaxations from random starts, short hot dynamics, ligands placed anew, hops of anions and hops of protons. Only forms in which every ligand is whole and bonded to the reacting atom, and no other metal atom has moved by over 1.6 Å, were counted. Those counts include a deeper search, from new starts and with more moves of anions, for the surface with 1 OiPr on its Al atom and 1 H on its O atoms and the surface with 2 OiPr on its Al atom and 2 H on its O atoms. Molecules' shapes and spins were searched with the learned potential OrbMol-v2. DFT relaxed the lowest one or few of each, and its own lowest is given. A lower form may exist."}, "known_errors": ["This sort missed our check against whether acetylacetone etches oxide powders continuously, a little or not at all, which tests only an order. Over 9 cases, the energy of an atom's whole removal from one flat face in r²SCAN+rVV10 put 7 of 20 like pairs (35%) in the measured order, where the mark was 75% and chance gives 50%. So these energies alone don't tell which oxides an acid etches. No other acid was tested. Split afterwards, 4 of 6 pairs of one valence were right, but only 3 of the other 14. The likely reason is that these energies lack the entropy of the gas that is used up, and so favour a metal that takes more ligands.", "A search with twice the effort and another seed led DFT to a form of one of the changed surfaces over 0.1 eV lower in 11 of 46 repeated cases (by up to 1.33 eV). Those repeats were made without any deeper search. On halides, slabs with 1.5 to 2.1 times the atoms changed 12 cases' energies by 0.076 eV on average (2.1% of their mean size), and by at most 0.22. VASP, on the same structures and where it found the same total moments, changed 26 cases' energies by 0.035 eV on average (1.3% of their mean size), and by at most 0.18. A finer k-mesh changed 24 cases' energies by 0.007 eV on average (0.2% of their mean size), and by at most 0.08.", "With two or more ligands on the atom, one search alone can miss a far lower form. ", "Molecules and crystals passed our check of the changes between like cases, against measured or tabulated enthalpies, which include the vibrations that these energies lack. r²SCAN+rVV10's mean errors, with their shares of the enthalpies' mean size, were 0.17 eV (5%) for 19 sublimations of halides, 0.10 eV (9%) for 13 gaseous dimers and adducts, 0.31 eV (33%) for 9 gas reactions that each exchange two to four F for Cl (half of it from InF₃ alone) and 0.33 eV (35%) for 4 reactions that form gaseous acetylacetonates. In the first two groups its values mostly lie above the enthalpies. On r²SCAN+rVV10's structures the four shares were 4, 8, 50 and 52% in HSE06-D3(BJ); 11, 10, 39 and 46% in rev-vdW-DF2; 43, 42, 41 and 53% in RPBE; 4, 5, 35 and 24% in ωB97M-V.", "Energies are electronic ones, extrapolated to no smearing, with no zero-point, thermal or entropy terms and no spin–orbit coupling. They hold for this slab and coverage, and the slab's size wasn't varied for this case.", "These are differences between minima. No barrier was calculated, nor any decomposition of the ligands, and each gas is the one written molecule, though some would condense or form larger ones."], "values": [{"quantity": "energy to take up the last ligand from its acid", "definition": "[the surface with 1 OiPr on its Al atom and 1 H on its O atoms] + iPrOH → [the surface with 2 OiPr on its Al atom and 2 H on its O atoms]", "eV": {"r²SCAN+rVV10": -2.78, "HSE06-D3(BJ)": -2.73, "rev-vdW-DF2": -2.55, "RPBE": -1.43, "ωB97M-V": -2.78}, "agreement": "The 4 methods with dispersion agree on the sign, and span 0.23 eV, or 8% of r²SCAN+rVV10's value. RPBE, without dispersion, has the same sign as r²SCAN+rVV10."}], "notes": ["With 2 OiPr, the Al atom has moved 3.0 Å from its site."], "states": {"about": "All of these are r²SCAN+rVV10's, unless a key names another method. An atom's number is its place in the cell, and a bonded neighbour is any atom within about 1.3 times the sum of the covalent radii. A slab's gap and edges are those of the whole thin slab at its k-points, surface states and underside included, so they aren't the material's own. The dipole is the whole cell's, and is positive where its positive end is on top. Numbers differ from state to state. Positions are those of the reacting atom, its ligands and their bonded neighbours, or of the atoms around a vacancy, with the vacuum along +z.", "each": [{"state": "the starting surface", "formula": "Al₅₆O₈₄", "bonded_neighbours_Å": {"Al139": "O130 1.69, O126 1.69, O118 1.69"}, "bonds_that_tie_it_to_the_surface_Å": {"Al139": [1.69, 1.69, 1.69]}, "bader_charges_e": {"Al139": 2.55}, "gap_eV": {"r²SCAN+rVV10": 5.37, "HSE06-D3(BJ)": 6.18}, "band_edges_from_the_vacuum_eV": {"r²SCAN+rVV10": {"highest_filled": -6.65, "lowest_empty": -1.28}, "HSE06-D3(BJ)": {"highest_filled": -7.37, "lowest_empty": -1.19}}, "dipole_e_Å": 0.01, "positions_Å": "O118 10.56 3.56 12.62; O126 8.71 5.81 12.62; O130 7.69 3.08 12.62; Al139 8.98 4.15 12.76"}, {"state": "the surface with 1 OiPr on its Al atom and 1 H on its O atoms", "formula": "Al₅₆C₃H₈O₈₅", "other_starts_relaxed_by_dft_lie_higher_by_eV": [0.01, 0.02, 0.02], "bonded_neighbours_Å": {"Al139": "O141 1.70, O118 1.73, O126 1.73, O130 1.88", "H152": "O130 0.97"}, "bonds_that_tie_it_to_the_surface_Å": {"Al139": [1.73, 1.73, 1.88]}, "ligands'_bonds_to_metal_atoms_Å": ["OiPr: O141–Al139 1.70"], "rise_from_its_starting_place_Å": 0.56, "bader_charges_e": {"Al139": 2.58, "O141": -1.43, "sum over the ligands": -0.86}, "gap_eV": {"r²SCAN+rVV10": 4.42, "HSE06-D3(BJ)": 5.3}, "dipole_e_Å": -0.29}, {"state": "the surface with 2 OiPr on its Al atom and 2 H on its O atoms", "formula": "Al₅₆C₆H₁₆O₈₆", "other_starts_relaxed_by_dft_lie_higher_by_eV": [0.04], "bonded_neighbours_Å": {"Al139": "O130 1.78, O123 1.81, O154 1.87, O116 1.89, O143 1.89", "H141": "O118 0.96", "H142": "O126 0.97"}, "bonds_that_tie_it_to_the_surface_Å": {"Al139": [1.78, 1.81, 1.89]}, "ligands'_bonds_to_metal_atoms_Å": ["OiPr: O143–Al136 1.87, O143–Al139 1.89", "OiPr: O154–Al137 1.89, O154–Al139 1.87"], "rise_from_its_starting_place_Å": 0.96, "bader_charges_e": {"Al139": 2.58, "O143": -1.45, "O154": -1.45, "sum over the ligands": -1.73}, "gap_eV": {"r²SCAN+rVV10": 5.22, "HSE06-D3(BJ)": 5.97}, "band_edges_from_the_vacuum_eV": {"r²SCAN+rVV10": {"highest_filled": -5.87, "lowest_empty": -0.65}, "HSE06-D3(BJ)": {"highest_filled": -6.64, "lowest_empty": -0.67}}, "dipole_e_Å": 0.54, "positions_Å": "O116 6.01 5.04 12.53; O118 10.49 3.58 12.58; O123 5.09 2.69 12.55; O126 8.70 5.78 12.59; O130 7.52 3.15 12.68; Al136 5.42 1.04 13.15; Al137 4.47 5.67 13.15; Al139 6.15 3.58 13.72; H141 10.61 3.31 13.49; H142 8.91 4.84 12.68; O143 5.88 1.98 14.71; C144 6.61 1.48 15.84; C145 6.65 -0.04 15.79; C146 8.00 2.10 15.86; H147 6.06 1.79 16.74; H148 7.12 -0.44 16.69; H149 7.21 -0.39 14.92; H150 5.63 -0.45 15.73; H151 8.55 1.82 14.96; H152 8.55 1.77 16.74; H153 7.94 3.19 15.90; O154 5.10 4.78 14.70; C155 4.37 4.59 15.94; C156 3.12 3.76 15.72; C157 4.07 5.96 16.50; H158 5.06 4.06 16.61; H159 2.43 4.29 15.06; H160 3.36 2.80 15.26; H161 2.63 3.58 16.68; H162 3.40 6.51 15.83; H163 3.57 5.88 17.47; H164 4.98 6.55 16.63"}, {"state": "iPrOH", "formula": "C₃H₈O", "bonded_neighbours_Å": {"H1": "O2 0.96"}, "bader_charges_e": {"H1": 0.55, "O2": -1.11}}]}, "run_times": ["r²SCAN+rVV10 relaxation in our DFT code, with the learned potential PET-MAD choosing the steps, 7 runs (140 to 164 atoms): 36 to 526 s each on 16 vCPUs (AMD EPYC, Intel Xeon).", "r²SCAN+rVV10 single point in our DFT code, with a search for lower electronic states, 7 runs (140 to 164 atoms): 47 to 221 s each on 16 vCPUs (AMD EPYC, AMD EPYC 9755, Intel Xeon).", "search for low forms with the learned potential PET-MAD and D3(BJ), 6 runs (142 to 164 atoms): 1,550 to 6,469 s each on 16 vCPUs (AMD EPYC, Intel Xeon).", "search for low forms with the learned potential PET-MAD and D3(BJ) (140 atoms): 2,277 s on 32 vCPUs (Intel Xeon).", "rev-vdW-DF2 single point in our DFT code, with a search for lower electronic states, 3 runs (140 to 164 atoms): 32 to 132 s each on 16 vCPUs (AMD EPYC, Intel Xeon).", "RPBE single point in our DFT code, with a search for lower electronic states, 3 runs (140 to 164 atoms): 20 to 104 s each on 16 vCPUs (AMD EPYC, Intel Xeon).", "HSE06-D3(BJ) single point in our DFT code, with a search for lower electronic states (140 atoms): 16 s on one H200.", "ωB97M-V single point in our DFT code, with a search for lower electronic states (140 atoms): 20 s on one H200.", "HSE06-D3(BJ) single point in our DFT code, with a search for lower electronic states (152 atoms): 457 s on 16 vCPUs (Intel Xeon).", "ωB97M-V single point in our DFT code, with a search for lower electronic states (152 atoms): 1,784 s on 16 vCPUs (Intel Xeon).", "HSE06-D3(BJ) single point in our DFT code, with a search for lower electronic states (164 atoms): 19 s on one H100.", "ωB97M-V single point in our DFT code, with a search for lower electronic states (164 atoms): 34 s on one H100.", "search for a molecule's low forms with the learned potential OrbMol-v2 (12 atoms): 19 s on 8 vCPUs (AMD EPYC).", "r²SCAN+rVV10 relaxation of a molecule in our DFT code, with the learned potential OrbMol-v2 choosing the steps (12 atoms): 18 s on 16 vCPUs (AMD EPYC).", "r²SCAN+rVV10 single point of a molecule in our DFT code, with a search for lower electronic states (12 atoms): 40 s on 8 vCPUs (AMD EPYC).", "rev-vdW-DF2 single point of a molecule in our DFT code, with a search for lower electronic states (12 atoms): 24 s on 8 vCPUs (AMD EPYC).", "RPBE single point of a molecule in our DFT code, with a search for lower electronic states (12 atoms): 14 s on 8 vCPUs (AMD EPYC).", "HSE06-D3(BJ) single point of a molecule in our DFT code, with a search for lower electronic states (12 atoms): 32 s on 8 vCPUs (AMD EPYC).", "a run of our DFT code that needed more memory (12 atoms): 41 s on 8 vCPUs (AMD EPYC).", "ωB97M-V single point of a molecule in our DFT code, with a search for lower electronic states (12 atoms): 16 s on one H200."]}